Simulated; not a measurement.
{"formula": "TlAg2RuCl8", "space_group": "P2/m", "property": "relaxed structure and formation energy", "method": {"name": "r²SCAN+rVV10", "program": "dft"}, "notes": ["A learned potential took the relaxation's first steps, and DFT finished it. No distortion of lower symmetry was looked for, except any that an order of spins or orbitals brings, so the crystal may be unstable against one.", "The values with spin–orbit coupling rest on a further run, with no atom moved and the spins started along c. All the others leave it out.", "The hull is built from a list of measured and predicted phases of these elements, in the same method. Most of those were relaxed by a learned potential and then loosely by DFT, which in a few left the potential's cell as it was.", "In our tests the cohesive energies of 22 transition metals missed by 0.4 eV per atom on average, and a compound carries its elements' errors in proportion.", "Without spin–orbit coupling, which lowers free atoms of Tl, Pb, Bi and Po, the cohesive energy is too high.", "A label such as Cl1 counts that element's sites, in the structure's order.", "The formation energy is relative to hcp Tl, fcc Ag, hcp Ru and Cl₂ molecules.", "Our list of phases has no other structure of this formula, so none was compared.", "Its gap is called direct or indirect in the zone of the magnetic cell, which is twice as large as the crystal's primitive cell and folds its bands.", "Without a U, the gap in r²SCAN+rVV10 of a compound with moments on an open d shell can be several times too narrow.", "The magnetic orders were compared without spin–orbit coupling, which is strong on Ru, and can change which is lowest.", "r²SCAN+rVV10 can choose the wrong magnetic order, or give one to a crystal that really has none."], "values": {"formation_energy_eV_per_atom": -0.813, "energy_above_hull_meV_per_atom": 23, "cohesive_energy_eV_per_atom": 2.97, "band_gap_eV": 0.23, "gap_is_direct": false, "least_direct_gap_eV": 0.25, "density_g_per_cm3": 4.73, "volume_Å3_per_atom": 23.57, "magnetic_order": "antiferromagnetic", "kind_of_order_is_decided_in_this_method": true, "net_moment_μB_per_formula_unit": 0.0, "formation_energy_with_spin_orbit_eV_per_atom": -0.804, "band_gap_with_spin_orbit_eV": 0.23, "dimensions_of_bonding": 3, "is_polar": false, "nearest_neighbours_Å": {"Ru–Cl": 2.35, "Tl–Cl": 2.57, "Ag–Cl": 2.64}, "neighbours": {"Tl": "6 Cl (2 at 2.57 and 4 at 2.71 Å) [TlCl₆ octahedron, angles 74 to 106°]", "Ag": "6 Cl (2 at 2.64, 2 at 2.65 and 2 at 2.80 Å) [AgCl₆ octahedron, angles 79 to 94°]", "Ru": "6 Cl (2 at 2.35 and 4 at 2.36 Å) [RuCl₆ octahedron]", "Cl1": "1 Tl at 2.57 Å and 2 Ag at 2.64 Å", "Cl2": "1 Ru at 2.35 Å and 2 Ag at 2.65 Å", "Cl3": "1 Ru at 2.36 Å, 1 Tl at 2.71 Å and 1 Ag at 2.80 Å"}, "shortest_distances_of_other_pairs_Å": {"Ag–Ag": 3.66, "Tl–Ru": 3.86}, "lowest_mixture_of_other_formulas": [{"formula": "Ag2RuCl6", "space_group": "R-3", "share_of_atoms": 0.525, "formation_energy_eV_per_atom": -0.749, "structure_is_by_analogy": true}, {"formula": "Tl2RuCl6", "space_group": "Fm-3m", "share_of_atoms": 0.225, "formation_energy_eV_per_atom": -1.068, "structure_is_from": "Alexandria"}, {"formula": "TlCl3", "space_group": "C2/m", "share_of_atoms": 0.133, "formation_energy_eV_per_atom": -0.939, "structure_is_from": "the Materials Project"}, {"formula": "Ag3Cl4", "space_group": "P-1", "share_of_atoms": 0.117, "formation_energy_eV_per_atom": -0.66, "structure_is_by_analogy": true}], "energy_above_that_mixture_meV_per_atom": 23}, "structure": {"cell": {"a": 5.897, "b": 7.727, "c": 6.211, "beta": 92.32}, "sites": [["Tl", "1a", 0, 0, 0], ["Ag", "2l", 0.5, 0.2629, 0.5], ["Ru", "1b", 0, 0.5, 0], ["Cl", "2m", 0.261, 0, 0.3414], ["Cl", "2n", 0.2303, 0.5, 0.3184], ["Cl", "4o", 0.2257, 0.2792, 0.8563]], "relaxed_in": "r²SCAN+rVV10", "before_relaxation": {"source": "a calculated one from the Alexandria database", "space_group": "P2/m", "cell": {"a": 6.209, "b": 7.816, "c": 6.409, "beta": 96.71}, "sites": [["Tl", "1a", 0, 0, 0], ["Ag", "2l", 0.5, 0.2592, 0.5], ["Ru", "1b", 0, 0.5, 0], ["Cl", "2m", 0.2578, 0, 0.3598], ["Cl", "2n", 0.2392, 0.5, 0.3202], ["Cl", "4o", 0.2096, 0.2825, 0.866]]}}, "notes_on_the_results": {"notes": ["Through its 6 Cl, Tl shares edges with 2 Ru, and corners with 8 Ag. Through its 6 Cl, Ag shares edges with 2 Ag, and corners with 4 Tl and 4 Ru. Through its 6 Cl, Ru shares edges with 2 Tl, and corners with 8 Ag.", "The crystal's strongest bonds, judged by their lengths, formed layers before its relaxation, and now form a three-dimensional network. A bond that joins them, Ag–Cl, has shortened from 3.13 to 2.80 Å.", "Spin–orbit coupling changes the gap by at most a third, and on average narrows the direct gaps by under a third of the least one, so the bands are taken not to be inverted by it."], "on_the_method": {"known_error": "On compounds with a large volume per atom in our tests, it missed measured formation enthalpies by 0.06 eV per atom and volumes by 1.7% on average. Its competing phases and elements may have used any of our builds. Put on one zero, their energies agreed within 0.13 meV per atom in nine of ten, but about one magnetic run in fifty ended in another state."}}, "run_times": {"relaxation_and_ground_state": ["The learned potential PET-MAD, first guess at the structure, which DFT may not use (12 atoms): 12 s on 4 vCPUs (Intel Xeon).", "r²SCAN+rVV10 single point, 6 runs (12 atoms): from 11 s (48 k-points, light settings) to 25 s (36 k-points, spin-polarised) on 4 vCPUs (Intel Xeon), summing to 1.9 min.", "r²SCAN+rVV10 single point, 20 runs (spin-polarised): from 5 s (12 atoms, 54 k-points, light settings) to 42 s (24 atoms, 90 k-points) on 16 vCPUs, summing to 5.7 min.", "r²SCAN+rVV10 relaxation, 2 runs (spin-polarised): 15 s (12 atoms, 72 k-points, 6 steps) and 15 s (24 atoms, 32 k-points, 2 steps) on 16 vCPUs.", "r²SCAN+rVV10 single point with band energies, 3 runs (24 atoms, spin-polarised): from 30 s (3×3×3 k-mesh, bands at 12 k-points) to 1.7 min (90 k-points, bands at 94 k-points) on 16 vCPUs (Intel Xeon), summing to 3.0 min.", "r²SCAN+rVV10+SOC single point with band energies, 2 runs (24 atoms, 3×3×3 k-mesh): 27 s (with a search for the band edges over many further k-points) and 49 s (bands at 12 k-points) on 16 vCPUs.", "Together these used 2.9 vCPU-hours."]}}